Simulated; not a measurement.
{"formula": "Ti6Ir5Cu", "space_group": "Cmmm", "property": "plasma frequency and Fermi velocity", "method": {"name": "r²SCAN", "program": "The DFT code and BoltzTraP2 26.3.1", "known_error": "In our tests on 28 metals, its plasma frequencies missed the measured ones by 13% in the median and were mostly too high, most of all in the magnets Fe and FeSn, at 1.7 and 2.6 times the measured."}, "notes": ["BoltzTraP2 interpolated the bands from 3678 irreducible k-points. The sums over the Fermi surface are at 300 K, without spin–orbit coupling. The plasma frequency is Drude's, unscreened. All electrons are taken to have one mean free path λ, which isn't calculated. Correlations that make electrons heavier are left out."], "values": {"plasma_frequency_eV": 4.14, "rms_fermi_velocity_1e5_m_per_s": 3.54, "resistivity_times_mean_free_path_1e-16_ohm_m2": 11.2, "lowest_plasma_frequency_eV": 3.64, "highest_plasma_frequency_eV": 4.96, "resistivity_times_mean_free_path_along_best_axis_1e-16_ohm_m2": 8.45, "resistivity_times_mean_free_path_along_worst_axis_1e-16_ohm_m2": 14.0}, "structure": {"cell": {"a": 4.165, "b": 12.491, "c": 6.8}, "sites": [["Ti", "4k", 0, 0, 0.2536], ["Ti", "8n", 0, 0.3341, 0.2502], ["Ir", "2b", 0.5, 0, 0], ["Ir", "4i", 0, 0.168, 0], ["Ir", "4j", 0, 0.1636, 0.5], ["Cu", "2c", 0.5, 0, 0.5]], "relaxed_in": "r²SCAN", "starting_structure": "a calculated one from the Alexandria database"}, "ground_state": {"method": "r²SCAN", "program": "dft", "energy_above_hull_meV_per_atom": 22, "magnetic_order": "none"}, "notes_on_the_results": {"notes": ["The plasma frequency is 4.96 eV along c, 3.70 along b and 3.64 along a, with a root mean square of 4.14. On their own k-mesh, these sums have 0.78 states per eV and atom at the Fermi level.", "The resistivity times λ is 8.45 × 10⁻¹⁶ Ω m² along c, 12.9 along a and 14.0 along b, with a harmonic mean of 11.2."]}, "run_times": {"this_property": ["r²SCAN single point with band energies, 13 runs (12 atoms, 240 k-points): from 13 s (bands at 88 k-points) to 32 s (bands at 920 k-points) on 16 vCPUs (AMD EPYC), summing to 4.8 min.", "BoltzTraP2, band interpolation and Boltzmann transport, 4 runs (12 atoms): from 9 s (9 bands, 88 irreducible k-points) to 14 s (10 bands, 1,367 irreducible k-points) on 4 vCPUs (AMD EPYC), summing to 45 s.", "BoltzTraP2, band interpolation and Boltzmann transport (12 atoms, 10 bands, 3,678 irreducible k-points): 46 s on 32 vCPUs (Intel Xeon).", "Together these used 1.8 vCPU-hours."]}}